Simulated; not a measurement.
{"formula": "WB", "space_group": "I4_1/amd", "property": "the elastic constants, and the bulk, shear and Young's moduli, in HSE06+D3", "method": {"name": "small strains in HSE06, starting from the crystal as relaxed in HSE06+D3", "program": "dft", "run_in": "HSE06+D3", "as_run": ["The DFT code strained the relaxed crystal in HSE06+D3. Its stresses are corrected for a coarse k-mesh by runs of r²SCAN+rVV10. r²SCAN+rVV10 has next to no gap there, so a second coarse mesh checks that correction."], "in_general": "The crystal is relaxed in HSE06, with D3 dispersion if its ground state is in HSE06+D3 or has layers, chains or molecules, and strained slightly along each independent direction, in its magnetic order. Each cell's atoms are relaxed on a coarse k-mesh, and r²SCAN's change of stress on a fine one corrects for that, except in magnetic, correlated or nearly gapless insulators. The moduli are Hill's means at 0 K. The DFT code relaxes the crystal and each strained cell's atoms, and gives the stresses. Our own scripts combine them and fit the constants.", "caveats": ["Those differ slightly, which adds to the error of any difference between the runs, and can by itself fail a check."]}, "notes": ["The DFT code strained the relaxed crystal in HSE06+D3. Its stresses are corrected for a coarse k-mesh by runs of r²SCAN+rVV10. r²SCAN+rVV10 has next to no gap there, so a second coarse mesh checks that correction."], "values": {"bulk_modulus_in_HSE06+D3_in_GPa": 397, "shear_modulus_in_HSE06+D3_in_GPa": 255, "Young's_modulus_in_HSE06+D3_in_GPa": 629}, "structure": {"origin_choice": 2, "cell": {"a": 3.089, "c": 16.713}, "sites": [["W", "8e", 0, 0.25, 0.0719], ["B", "8e", 0, 0.25, 0.2187]], "relaxed_in": "HSE06+D3", "starting_structure": "a measured one from the Crystallography Open Database"}, "notes_on_the_results": {"notes": ["Elastic constants in GPa (atoms relaxed under strains of about 2%, x along a and y in the plane of a and b): C₁₁ = 670, C₁₂ = 259, C₁₃ = 255, C₃₃ = 697, C₄₄ = 278, C₆₆ = 312.", "A polycrystal, by Hill's mean: bulk modulus 397 GPa, shear modulus 255 GPa, Young's modulus 629 GPa, Poisson's ratio 0.24.", "With 243 k-points on the coarse mesh in place of 144, the bulk and shear moduli are 397 and 254 GPa, and single strains' stiffnesses move by up to 2%.", "Held at HSE06+D3's lattice and not its own, and with its atoms relaxed, r²SCAN+rVV10 gives a bulk modulus of 417 GPa and a shear modulus of 249 GPa."], "on_the_method": {"caveats": ["With 243 k-points on the coarse mesh in place of 144, the bulk and shear moduli are 397 and 254 GPa, and single strains' stiffnesses move by up to 2%."]}}, "run_times": {"this_calculation": ["r²SCAN+rVV10 relaxation in a fixed cell for the elastic constants, 5 runs (8 atoms, 22×22×22 k-mesh): from 68 s to 3.1 min (both of those: 5 steps) on 16 vCPUs (AMD EPYC), summing to 11 min.", "HSE06+D3 relaxation in a fixed cell for the elastic constants, 4 runs (8 atoms, 144 k-points): from 3.1 min (5 steps) to 53 min (4 steps) on 16 vCPUs, summing to 2.5 h.", "r²SCAN+rVV10 single point for the elastic constants, 8 runs (8 atoms): from 6 s (144 k-points) to 7 s (243 k-points) on 4 vCPUs (AMD EPYC), summing to 49 s.", "r²SCAN+rVV10 single point for the elastic constants, 4 runs (8 atoms, 22×22×22 k-mesh): 34 to 73 s each on 16 vCPUs, summing to 3.1 min.", "HSE06+D3 single point for the elastic constants, 4 runs (8 atoms, 243 k-points): 28 to 81 s each on 16 vCPUs, summing to 3.2 min.", "Together these used 45 vCPU-hours."]}}